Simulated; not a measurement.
{"formula": "Cu3SbS2", "space_group": "C2/m", "property": "Mössbauer parameters", "of": {"nucleus": "121Sb"}, "method": {"name": "r²SCAN", "program": "dft", "known_error": "In our tests its isomer shifts missed 16 measured ones by 0.5 mm/s on average, and its quadrupole couplings missed 83 measured ones of various elements, three of them Sb's, by 10% in the median."}, "notes": ["The parameters are for atoms at rest. Velocities are for the γ ray of 37.13 keV. The coupling is eQVzz, for the ground level's tabulated quadrupole moment Q of −543 mb (Stone, IAEA, INDC(NDS)-0833, 2021).", "The isomer shift is against InSb, from the density at the nucleus by a straight line that is fitted to the measured shifts of 16 sites. In our tests that line put InSb itself at +0.47 mm/s, and not at zero. How well it ranks similar crystals hasn't been tested.", "Spin–orbit coupling is left out, which can move the gradients at and beside Sb. In our tests it moved some heavy elements' by next to nothing, and Bi's in Bi₂Se₃ by over half."], "values": {"sites": {"Sb": {"isomer_shift_mm_per_s": -2.0, "quadrupole_coupling_mm_per_s": -16.95, "Vzz_1e21_V_per_m2": 38.7, "asymmetry": 0.74, "Vzz_axis": "towards a neighbouring S"}}}, "structure": {"cell": {"a": 20.608, "b": 3.813, "c": 5.924, "beta": 106.2}, "sites": [["Cu", "4i", 0.0527, 0, 0.1912], ["Cu", "4i", 0.2723, 0, 0.2044], ["Cu", "4i", 0.3867, 0, 0.1064], ["Sb", "4i", 0.3743, 0, 0.5701], ["S", "4i", 0.0564, 0, 0.8077], ["S", "4i", 0.2865, 0, 0.8086]], "relaxed_in": "r²SCAN", "starting_structure": "a calculated one from the Alexandria database"}, "ground_state": {"method": "r²SCAN", "program": "dft", "energy_above_hull_meV_per_atom": 98, "magnetic_order": "none"}, "notes_on_the_results": {"notes": ["By Löwdin's projections, Sb's valence shell holds 1.79 s and 3.27 p electrons, of which the p orbital along the axis of Vzz holds 0.78 electrons, and the two across it 1.24 each on average. These counts move charge from anions to cations, so they compare only between sites with like neighbours, and to about 0.03 electron. In our tests such counts followed large changes of a gradient, but not always those of about 10%. In a few test crystals an s electron was worth about −19 mm/s of shift, and a p electron +1."]}, "run_times": {"this_property": ["r²SCAN single point with electric field gradients, 2 runs (12 atoms): 25 s (405 k-points) and 72 s (972 k-points) on 16 vCPUs (Intel Xeon).", "r²SCAN single point (12 atoms, 405 k-points): 25 s on 16 vCPUs (Intel Xeon).", "Together these used 33 vCPU-minutes."]}}